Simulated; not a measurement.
{"material": "amorphous Ge₃₃Se₃₇S₃₀", "family": "infrared chalcogenide glasses", "design": {"base": "Ge", "second": "S", "second_percent": 30, "third": "Se", "third_percent": 37, "fourth": null, "fourth_percent": 0}, "nominal_atomic_percent": {"Ge": 33.0, "S": 30.0, "Se": 37.0}, "method": "One cell of this glass, which learned potentials quenched from the melt and DFT then relaxed. One cell's values scatter about the glass's. The melts were cooled under a load, which was chosen to bring six trial glasses near their measured densities. So fast a quench leaves more disorder than a real glass has, and the composition may really crystallise or unmix. VASP then calculated the cells in r²SCAN+rVV10 at one k-point, without spin. A cell counts as relaxed if no force is over 0.15 eV/Å. A learned potential proposes how the ions follow a strain or a field, and directions in which it slides are pinned. That can leave one cell's modulus a fifth too high. The moduli are Voigt's averages, an upper bound. Neighbours are counted within 0.4 Å of the sum of their covalent radii but not across four-membered rings, and their means are over the atoms. The mean bond length averages each kind of bond's median. The formation energy is from the elements' crystals and molecules, whose runs had their own cutoff and k-meshes, with no correction. The electrons' responses are plain r²SCAN's. The spectrum is of independent electrons on a finer mesh, with the empty bands raised by HSE06's shift. Tauc's line is fitted where α is 100,000 to 400,000 per cm. The index is at 1550 nm, from that spectrum alone. The index leaves out the defects' absorption, below the Tauc gap or under 0.25 eV in r²SCAN. A nearly gapless cell's index can be a fifth from the others'.", "check_against_measurements": {"summary": "Against measurements on chalcogenide films and glasses, this method's mean error, and its root-mean-square error in a change, were: density 3% low and 4% (32 cases, and 1 with no value); Young's modulus 14% low and 20% (32 cases); index 7% high and 11% (18 cases); dielectric constant κ 4% high and 24% (8 cases, and 2 with no value); Tauc gap 22% low and 29% (27 cases). Over amorphous materials of all sorts, they were 1% high and 2% for 50 bond lengths, and 1% high and 13% for 53 coordination numbers. Between like materials the Tauc gap did no better than predicting no change. There were too few cases to judge dielectric constant κ. No formation energy or thermal conductivity was compared.", "properties": {"density": {"bar": "met", "least_change_taken_as_resolved": "10%"}, "Young's modulus": {"bar": "missed, with an error in a change of 20%, against a bar of 13% and 44% for predicting no change", "least_change_taken_as_resolved": "22%"}, "refractive index": {"bar": "missed, with an error in a change of 11%, against a bar of 3.5% and 22% for predicting no change", "least_change_taken_as_resolved": "13%"}, "mean bond length": {"bar": "missed, with an error in a change of 2.7% among films, against a bar of 2% and 22% for predicting no change", "least_change_taken_as_resolved": "4%"}, "mean coordination number": {"bar": "missed, with an error in a change of 13% (15% among films), against a bar of 10% and 69% for predicting no change", "least_change_taken_as_resolved": "17%"}}, "failed": {"Tauc gap, between like materials": "an error in a change of 29%, against a bar of 9% and 24% for predicting no change"}}, "atoms_in_the_cell": {"Ge": 33, "S": 30, "Se": 37}, "density_g_per_cm3": 3.47, "youngs_modulus_gpa": 15.301, "mean_coordination": 2.66, "mean_bond_length_angstrom": 2.312, "formation_energy_ev_per_atom": -0.229, "bulk_modulus_gpa": 11.468, "shear_modulus_gpa": 5.988, "failures": [], "structure_from_the_learned_potential": {"cubic_cell_side_angstrom": 14.395, "positions_angstrom": {"Ge": [[3.543, 1.012, 12.015], [4.165, 11.037, 1.949], [2.692, 9.657, 5.027], [2.304, 14.261, 8.874], [4.571, 13.893, 14.265], [10.91, 5.101, 8.893], [11.503, 13.715, 9.259], [10.639, 11.93, 0.448], [4.653, 9.074, 9.818], [10.849, 2.597, 0.844], [7.55, 9.525, 9.671], [12.589, 0.503, 6.42], [14.355, 8.492, 12.384], [12.125, 13.991, 2.914], [0.97, 6.264, 2.567], [5.128, 4.395, 6.495], [7.854, 3.892, 14.021], [0.179, 5.886, 13.695], [9.531, 5.823, 1.978], [10.929, 0.26, 12.613], [9.477, 12.011, 3.673], [13.455, 5.702, 10.437], [4.386, 6.851, 3.812], [10.323, 7.393, 4.849], [13.97, 7.797, 4.751], [8.209, 4.607, 5.03], [9.081, 10.383, 6.132], [3.69, 2.955, 8.607], [3.169, 11.619, 7.852], [12.621, 11.69, 12.005], [10.727, 8.173, 10.061], [5.773, 4.163, 11.863], [9.991, 2.125, 6.698]], "S": [[10.318, 5.201, 5.307], [6.133, 8.514, 8.245], [9.921, 6.909, 8.21], [5.916, 5.961, 10.614], [9.991, 14.187, 3.516], [12.585, 1.32, 1.598], [1.196, 12.696, 7.761], [8.458, 8.31, 5.666], [1.843, 1.897, 8.043], [3.082, 1.211, 14.17], [2.689, 9.828, 9.092], [12.139, 7.902, 6.031], [7.624, 5.181, 2.974], [9.662, 13.847, 14.238], [10.323, 7.797, 2.661], [12.975, 13.815, 12.587], [13.962, 8.032, 2.533], [13.11, 4.791, 8.433], [3.479, 5.03, 7.902], [8.606, 2.337, 1.06], [10.906, 10.664, 13.02], [9.875, 14.268, 10.664], [8.999, 11.082, 1.7], [3.798, 3.098, 11.01], [7.712, 11.778, 5.018], [0.448, 4.642, 1.095], [4.081, 11.176, 5.889], [3.42, 7.637, 5.642], [2.313, 10.25, 2.914], [1.696, 7.519, 13.409]], "Se": [[9.263, 10.727, 8.48], [4.056, 7.132, 11.111], [13.271, 0.811, 8.701], [5.912, 10.769, 10.871], [0.513, 9.651, 5.938], [7.918, 3.191, 11.727], [14.334, 7.865, 10.092], [12.003, 2.587, 5.534], [9.605, 3.094, 8.794], [8.148, 2.22, 5.205], [5.594, 14.285, 12.149], [5.547, 2.202, 7.401], [5.641, 9.299, 1.272], [11.175, 5.74, 11.198], [0.313, 10.792, 12.664], [12.645, 12.007, 1.716], [11.095, 10.88, 4.973], [8.814, 6.06, 14.138], [7.037, 5.692, 6.779], [0.285, 4.33, 11.908], [11.506, 4.541, 1.982], [10.351, 14.0, 7.046], [4.484, 4.464, 4.221], [0.525, 5.606, 4.79], [13.701, 13.668, 4.756], [3.147, 6.815, 1.818], [5.477, 4.156, 14.203], [1.652, 14.345, 11.148], [8.607, 8.31, 11.325], [12.382, 11.532, 9.645], [6.202, 13.952, 1.55], [3.406, 11.839, 14.24], [11.231, 2.589, 12.875], [4.499, 13.408, 8.669], [4.862, 12.957, 3.205], [12.683, 7.357, 13.649], [6.168, 8.456, 3.373]]}}, "structure_relaxed_by_dft": {"cubic_cell_side_angstrom": 14.432, "positions_angstrom": {"Ge": [[3.474, 1.033, 12.005], [4.255, 11.07, 1.924], [2.752, 9.756, 5.032], [2.181, 14.369, 8.876], [4.582, 13.994, 14.291], [10.888, 5.14, 8.934], [11.681, 12.979, 9.023], [10.598, 11.923, 0.522], [4.742, 9.187, 9.731], [10.81, 2.557, 0.675], [7.675, 9.599, 9.678], [12.359, 0.591, 6.525], [14.401, 8.293, 12.652], [11.983, 14.113, 2.942], [1.003, 6.223, 2.597], [5.199, 4.483, 6.492], [7.847, 3.918, 13.97], [0.143, 5.586, 13.828], [9.567, 5.913, 1.834], [11.083, 14.422, 12.57], [9.415, 12.13, 3.702], [13.438, 5.561, 10.58], [4.361, 6.909, 3.865], [10.394, 7.528, 4.742], [14.062, 7.888, 4.706], [8.176, 4.817, 4.87], [9.221, 10.527, 6.213], [3.695, 2.992, 8.57], [3.169, 11.734, 7.836], [12.882, 11.536, 12.379], [10.841, 8.159, 10.308], [5.742, 4.175, 11.802], [9.871, 2.279, 6.577]], "S": [[10.315, 5.346, 5.172], [6.258, 8.622, 8.198], [10.124, 7.076, 8.291], [5.966, 6.033, 10.628], [9.808, 14.306, 3.344], [12.506, 1.363, 1.58], [1.178, 12.774, 7.701], [8.592, 8.459, 5.671], [1.762, 2.015, 8.131], [3.009, 1.216, 14.169], [2.744, 9.883, 9.032], [12.207, 8.044, 5.935], [7.616, 5.368, 2.786], [9.685, 13.811, 14.215], [10.388, 7.888, 2.536], [13.135, 13.665, 13.014], [14.071, 8.02, 2.479], [13.093, 4.687, 8.555], [3.526, 5.088, 7.895], [8.574, 2.354, 0.979], [11.018, 10.562, 13.238], [10.221, 13.823, 10.654], [8.924, 11.107, 1.777], [3.772, 3.128, 10.973], [7.732, 11.841, 5.145], [0.469, 4.464, 1.275], [4.146, 11.283, 5.886], [3.391, 7.713, 5.696], [2.396, 10.296, 2.901], [1.708, 7.154, 13.504]], "Se": [[9.442, 10.813, 8.572], [4.12, 7.251, 11.039], [13.3, 0.495, 8.667], [5.99, 10.897, 10.781], [0.53, 9.789, 5.855], [7.904, 3.22, 11.673], [14.341, 7.751, 10.314], [12.004, 2.772, 5.677], [9.428, 3.295, 8.674], [8.064, 2.471, 5.028], [5.555, 14.377, 12.148], [5.599, 2.283, 7.384], [5.735, 9.307, 1.33], [11.135, 5.652, 11.296], [0.352, 10.476, 13.382], [12.536, 12.053, 1.891], [11.143, 11.081, 4.943], [8.778, 6.115, 14.041], [7.03, 5.92, 6.638], [0.164, 4.058, 12.016], [11.484, 4.546, 1.789], [10.069, 14.377, 6.936], [4.524, 4.524, 4.222], [0.554, 5.682, 4.849], [13.524, 13.908, 4.765], [3.172, 6.813, 1.84], [5.462, 4.168, 14.149], [1.542, 0.002, 11.168], [8.586, 8.345, 11.391], [13.099, 11.23, 10.112], [6.248, 14.035, 1.523], [3.465, 11.907, 14.28], [11.188, 2.388, 12.752], [4.423, 13.542, 8.726], [5.0, 12.961, 3.194], [12.701, 7.074, 13.823], [6.106, 8.552, 3.502]]}}, "run_times": ["melt and quench on a learned NEP in LAMMPS, and an anneal on PET-MAD-S 1.6, 6 runs (100 atoms): 1,139 to 1,654 s each on 4 vCPUs (AMD EPYC).", "r²SCAN+rVV10 relaxation in VASP, 6 runs (100 atoms): 539 to 1,708 s each on 16 vCPUs (AMD EPYC, Intel Xeon).", "r²SCAN response to a field in VASP, 4 runs (100 atoms): 2,239 to 3,266 s each on 16 vCPUs (AMD EPYC).", "r²SCAN+rVV10 force constants in VASP, 4 runs (100 atoms): 853 to 1,745 s each on 16 vCPUs (AMD EPYC, Intel Xeon).", "r²SCAN+rVV10 elastic constants in VASP, 6 runs (100 atoms): 886 to 1,622 s each on 16 vCPUs (AMD EPYC, Intel Xeon).", "HSE06 levels in VASP, 4 runs (100 atoms): 123 to 199 s each on 16 vCPUs (AMD EPYC, Intel Xeon).", "r²SCAN optical spectrum in VASP, 4 runs (100 atoms): 491 to 810 s each on 16 vCPUs (AMD EPYC)."]}